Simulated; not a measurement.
{"formula": "Sr2ZnGa3", "space_group": "Fmmm", "property": "optical response and colour of a metal", "method": {"name": "r²SCAN", "program": "dft", "known_error": "In our tests on 21 metals, its reflectance near 633 nm missed the measured one by 4 percentage points in the median, but by 19 to 28 in copper, TiN and AuAl₂, and in an earlier test by 38 in VN."}, "notes": ["The spectrum is that of independent particles, without local fields or spin–orbit coupling. The free electrons' damping isn't calculated, but taken as 0.1 eV. The transitions between bands are smeared by 0.1 eV, and their lifetimes, which would smooth peaks and dips, are left out.", "A reflectance is a flat surface's at normal incidence, and the colour is that of its mirror reflection in daylight. They and ε are means over polarisations. The film is free-standing and has that mean ε, and the sunlight is AM1.5G. The sphere is far smaller than the wavelength, and a value for a range is a mean over photon energy. The dip is the lowest clear local minimum from 390 to 750 nm, and its place is only rough.", "The lowest plasmon is taken as the first energy at which ε₁ rises through zero with an ε₂ under 2, or under 5 if that zero is sharp. The strongest peak of energy loss can lie far higher."], "values": {"unscreened_plasma_energy_of_free_electrons_eV": 3.82, "least_unscreened_plasma_energy_over_polarisations_eV": 2.42, "polarisation_of_plasmon_and_onset": "along c", "lowest_plasmon_eV": 2.51, "interband_onset_eV": null, "width_of_clear_window_above_plasmon_eV": 0.0, "reflectance_percent": {"450 nm": 26, "550 nm": 55, "633 nm": 64, "650 nm": 64}, "permittivity_at_633_nm": {"ε1": -8.7, "ε2": 9.3}, "dip_in_reflectance": {"wavelength_nm": 470, "reflectance_percent": 22}, "interband_ε2": {"0.5 eV": 33, "0.75 eV": 20, "1 eV": 18, "1.25 eV": 22, "1.5 eV": 25, "2 eV": 8.2, "3 eV": 11, "5 eV": 6.0}, "plasmonic_quality_−ε1/ε2_at_633_nm": 0.94, "colour_CIELAB": {"L*": 77, "a*": 5, "b*": 31, "C*": 32}, "sunlight_absorbed_by_an_opaque_piece_percent": 46, "daylight_through_a_10_nm_film_percent": 55, "width_of_hyperbolic_range_eV": 0.0, "absorption_of_a_small_sphere_in_water_um2_per_um3": {"400 to 700 nm": 23, "700 to 1350 nm": 5.8}, "mean_interband_ε2_from_800_to_2500_nm": 22}, "structure": {"cell": {"a": 8.707, "b": 9.377, "c": 15.058}, "sites": [["Sr", "8f", 0.25, 0.25, 0.25], ["Sr", "8h", 0, 0.2476, 0], ["Zn", "8i", 0, 0, 0.1669], ["Ga", "8i", 0, 0, 0.3336], ["Ga", "16n", 0.2489, 0, 0.4172]], "relaxed_in": "r²SCAN", "starting_structure": "a calculated one, made by putting other elements into a structure from the Materials Project or the Crystallography Open Database and relaxing it with the learned potential PET-OMat"}, "ground_state": {"method": "r²SCAN", "program": "dft", "energy_above_hull_meV_per_atom": 17, "magnetic_order": "none"}, "notes_on_the_results": {"notes": ["The free electrons' plasma energy is 3.82 eV (4.3 along a, 2.4 along b and 4.4 along c). The plasmon is given for light polarised along c, where the crystal conducts best. That polarisation's ε₁ first rises through zero at 1.17 eV, but with an ε₂ of 27 that is too damped to count as a plasmon. The lowest zero that is sharp, or has little loss, is the plasmon at 2.51 eV. By axis, the lowest plasmons are: 2.54 eV (a zero at 1.16 eV is too damped) along a, none under 8 eV (a zero at 0.97 eV is too damped) along b and 2.51 eV (a zero at 1.17 eV is too damped) along c.", "Up to 8 eV, the mean ε₂ of the transitions between bands has local peaks of 27 at 1.4 eV and 12 at 3.2 eV. For light polarised along c, the ε₂ of the transitions between bands is already over 1 at 0.3 eV, the lowest energy that is looked at, so no onset is given. It is over 1 at the plasmon, so no clear window, in which it would stay under 1, opens there.", "At 633 nm, by axis, ε is −13 + 9.0i along a, 1.4 + 9.6i along b and −14 + 9.2i along c. Depending on the polarisation, it reflects 76% along a, 39% along b and 77% along c, a contrast of 38 points.", "Between 0.5 and 5 eV, a small sphere of it in water absorbs with its most prominent peak at 2.36 eV, where its cross-section for each volume is 51 μm² per μm³ and ε is −3.4 + 3.8i for the polarisation that absorbs most. By 5 eV that cross-section has risen further, to 92. The sphere's plasmon needs ε₁ near −3.5 and a small ε₂.", "From 3.10 eV to 5.16 eV, ε₁ is negative for one polarisation and positive for another, and that is the widest of several such stretches. But to count as hyperbolic it has to be larger in size than ε₂ in both, and no such range is 0.05 eV wide. Within that stretch it comes nearest at 3.74 eV, where ε is −5.1 + 7.7i along a, 4.5 + 6.9i along b and −4.8 + 8.3i along c."]}, "run_times": {"this_property": ["r²SCAN single point with independent-particle optics (12 atoms, 180 k-points, 178 bands, k·p interpolation between the k-points): 3.8 min on 4 vCPUs (AMD EPYC)."]}}